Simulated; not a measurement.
{"formula": "Pd3GaSn2", "space_group": "Cmcm", "property": "optical response and colour of a metal", "method": {"name": "r²SCAN", "program": "dft", "known_error": "In our tests on 21 metals, its reflectance near 633 nm missed the measured one by 4 percentage points in the median, but by 19 to 28 in copper, TiN and AuAl₂, and in an earlier test by 38 in VN."}, "notes": ["The spectrum is that of independent particles, without local fields or spin–orbit coupling. The free electrons' damping isn't calculated, but taken as 0.1 eV. The transitions between bands are smeared by 0.1 eV, and their lifetimes, which would smooth peaks and dips, are left out.", "A reflectance is a flat surface's at normal incidence, and the colour is that of its mirror reflection in daylight. They and ε are means over polarisations. The film is free-standing and has that mean ε, and the sunlight is AM1.5G. The sphere is far smaller than the wavelength, and a value for a range is a mean over photon energy.", "The lowest plasmon is taken as the first energy at which ε₁ rises through zero with an ε₂ under 2, or under 5 if that zero is sharp. The strongest peak of energy loss can lie far higher. Over 8 eV ε₁ often grazes zero, so the plasmon can be many eV wide, and another zero could have counted. Its energy hasn't been tested against measurement."], "structure": {"cell": {"a": 11.612, "b": 6.94, "c": 5.596}, "sites": [["Pd", "4a", 0, 0, 0], ["Pd", "8e", 0.3576, 0, 0], ["Ga", "4c", 0, 0.3068, 0.25], ["Sn", "8g", 0.1773, 0.8368, 0.25]], "relaxed_in": "r²SCAN", "starting_structure": "a calculated one from the Alexandria database"}, "values": {"unscreened_plasma_energy_of_free_electrons_eV": 6.05, "least_unscreened_plasma_energy_over_polarisations_eV": 5.5, "polarisation_of_plasmon_and_onset": "along b", "lowest_plasmon_eV": 11.59, "interband_onset_eV": null, "reflectance_percent": {"450 nm": 54, "550 nm": 58, "633 nm": 63, "650 nm": 63}, "permittivity_at_633_nm": {"ε1": -10, "ε2": 12}, "interband_ε2": {"0.5 eV": 60, "0.75 eV": 52, "1 eV": 30, "1.25 eV": 21, "1.5 eV": 22, "2 eV": 12, "3 eV": 9.8, "5 eV": 6.9}, "plasmonic_quality_−ε1/ε2_at_633_nm": 0.82, "colour_CIELAB": {"L*": 81, "a*": 2, "b*": 4, "C*": 5}, "sunlight_absorbed_by_an_opaque_piece_percent": 32, "daylight_through_a_10_nm_film_percent": 34, "width_of_hyperbolic_range_eV": 0.0, "absorption_of_a_small_sphere_in_water_um2_per_um3": {"400 to 700 nm": 18, "700 to 1350 nm": 5.8}, "mean_interband_ε2_from_800_to_2500_nm": 35}, "ground_state": {"method": "r²SCAN", "program": "dft", "energy_above_hull_meV_per_atom": 53, "magnetic_order": "none"}, "notes_on_the_results": {"notes": ["The free electrons' plasma energy is 6.05 eV (6.3 along a, 6.4 along b and 5.5 along c). The plasmon is given for light polarised along b, where the crystal conducts best. With the transitions between bands, the lowest plasmon lies at 11.59 eV, where that polarisation's ε₁ rises through zero and ε₂, with the free electrons' part, is 1.7.", "For light polarised along b, the ε₂ of the transitions between bands is already over 1 at 0.3 eV, the lowest energy that is looked at, so no onset is given. A clear window, in which it stays under 1 just above the plasmon, is looked for only where the plasmon lies under 5 eV.", "At 633 nm, by axis, ε is −14 + 16i along a, −19 + 11i along b and 3.2 + 10i along c. Depending on the polarisation, it reflects 71% along a, 81% along b and 38% along c, a contrast of 43 points.", "The absorption of a small sphere of it in water has no strong, clear peak between 0.5 and 5 eV, but rises to 77 μm² per μm³ by 5 eV. The sphere's plasmon needs ε₁ near −3.5 and a small ε₂.", "From 1.69 eV to 4.36 eV, ε₁ is negative for one polarisation and positive for another. But to count as hyperbolic it has to be larger in size than ε₂ in both, and no such range is 0.05 eV wide. Within that stretch it comes nearest at 2.32 eV, where ε is −7.5 + 12i along a, −12 + 11i along b and 4.8 + 11i along c."]}, "run_times": {"this_property": ["r²SCAN single point with independent-particle optics (12 atoms, 256 k-points, 64-point k-mesh for the optics, 194 bands, k·p interpolation between the k-points): 4.4 min on 4 vCPUs (Intel Xeon)."]}}